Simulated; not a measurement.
{"formula": "ZrIr3", "space_group": "Pm-3m", "property": "phonon-limited electrical resistivity", "method": {"name": "Harmonic phonons and their coupling to the electrons by linear response in r²SCAN, without spin–orbit coupling, and then the Boltzmann equation, whose result our own script scales to the converged plasma energy", "program": "dft", "known_error": "In our tests it gave 0.35 to 1.6 times the measured resistivities of 37 compounds, and typically 0.85 times."}, "notes": ["The mesh of phonons stands for a supercell 12 Å wide. The electrons' smearing of 0.4 eV, with which the phonons were calculated, can hide a weak charge-density wave. For the sums over the Fermi surface, the phonons and their coupling were interpolated onto a much denser mesh.", "The wire is a square one along an edge of the cubic cell, whose walls scatter every electron diffusely. Wires in other directions may differ: in our two tests on cubic metals, they gave up to 7% more in NiAl, and about twice as much in ReO₃.", "Spin–orbit coupling is left out, which may matter with Ir.", "In our tests on 20 superconductors, λ in r²SCAN was typically 1.5 times the value inferred from experiment."], "caution": "Some of these results are doubtful; see the notes after them.", "values": {"resistivity_300K_microohm_cm": 9.4, "resistivity_rise_300K_percent_per_K": 0.36, "resistivity_77K_microohm_cm": 1.5, "resistivity_of_8nm_wire_along_best_of_three_axes_300K_microohm_cm": 20, "current_weighted_mean_free_path_300K_nm": 11, "drude_lifetime_300K_fs": 13, "electronic_thermal_conductivity_by_wiedemann_franz_300K_W_per_m_K": 78, "plasma_energy_eV": 6.3, "root_mean_square_fermi_speed_1e6_m_per_s": 0.64, "states_of_both_spins_at_fermi_level_per_eV_per_atom": 0.58, "electron_phonon_coupling_lambda": 0.32, "transport_electron_phonon_coupling": 0.32, "phonon_energy_below_which_half_of_the_transport_coupling_lies_meV": 17, "phonon_energy_below_which_half_of_the_resistivity_at_77K_lies_meV": 17}, "structure": {"cell": {"a": 3.955}, "sites": [["Zr", "1a", 0, 0, 0], ["Ir", "3c", 0, 0.5, 0.5]], "relaxed_in": "r²SCAN", "starting_structure": "a measured one from the Crystallography Open Database"}, "ground_state": {"method": "r²SCAN", "program": "dft", "energy_above_hull_meV_per_atom": 0, "magnetic_order": "none"}, "notes_on_the_results": {"notes": ["The density of states is averaged over much less than 0.1 eV, and a mean over that range differs from it.", "In μΩ cm, the resistivity is 1207 times the transport coupling, λ_tr, over the square of the plasma energy in eV, times 0.96 for how fully 300 K excites the phonons, and times 0.98 for the rest: the current favours the states that scatter least, and the bands change within kT of the Fermi level. The rise with temperature and the value at 77 K are by Ziman's formula, which at 77 K lay 10 to 80% above the full Boltzmann equation in our tests.", "The mean free path isn't scaled to the converged plasma energy, and its convergence with the mesh for the Fermi surface wasn't checked. With an eighth of the points on the mesh for the Fermi surface, the resistivity comes out within 1%, and the wire's differs by under 1%. The full mesh's density of states is within 3% of the converged one. The phonons' own mesh wasn't refined. The phonons were calculated directly at none of the wavevectors that would double the primitive cell, so an instability there could be missed."]}, "run_times": {"this_property": ["r²SCAN single point (4 atoms, 128 k-points): 4 s on 4 vCPUs (AMD EPYC).", "r²SCAN relaxation, 2 runs (4 atoms, 4 steps): 6 s (686 k-points) and 12 s (3,456 k-points) on 4 vCPUs (AMD EPYC).", "r²SCAN DFPT electron–phonon coupling with its ground state, Boltzmann resistivity and Eliashberg equations (4 atoms, 9×9×9 k-mesh, 3×3×3 q-mesh, 24×24×24 fine k- and q-mesh): 3.1 min on 16 vCPUs (AMD EPYC).", "Together these used 51 vCPU-minutes."]}}